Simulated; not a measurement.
{"formula": "Sr14Nb6O29", "space_group": "P1", "property": "point defect", "of": {"defect": "O vacancy", "site": ["O", "1a", 0.6724, 0.2544, 0.2334]}, "method": {"name": "r²SCAN supercell at one k-point, searched from several starting structures in PBEsol, corrected for its size, and set against HSE06's band edges", "program": "VASP 6.6.1, with our DFT code for the band edges and the permittivity, and pydefect 0.10.1 for the correction", "known_error": "Seven anion vacancies' levels were 0.6 eV from measured ones on average; formation energies were 0.5 eV off for Schottky and Frenkel pairs, nearly all in halides, and a like calculation of neutral oxygen vacancies was 0.8 eV off."}, "notes": ["The remaining notes are on the crystal's structure and ground state.", "In a wide-gap oxide of Ti, V, Nb, Ta, Mo or W, the gap in r²SCAN is typically 0 to 15% below the measured edge of absorption, by our tests."], "caution": "Some of these results are doubtful; see the notes after them.", "values": {"stable_charges": null, "transition_levels": null, "formation_energy_with_fermi_level_at_valence_band_top_eV": null, "formation_energy_with_fermi_level_in_mid_gap_eV": null}, "structure": {"cell": {"a": 6.013, "b": 6.001, "c": 24.527, "alpha": 87.3, "beta": 85.2, "gamma": 60.52}, "sites": [["Sr", "1a", 0, 0, 0], ["Sr", "1a", 0.0072, 0.0224, 0.8576], ["Sr", "1a", 0.1555, 1.0636, 0.5353], ["Sr", "1a", 0.2407, 1.0328, 0.3918], ["Sr", "1a", 0.3579, 0.348, 0.7596], ["Sr", "1a", 0.3349, 0.3564, 0.0257], ["Sr", "1a", 0.4938, 0.3772, 0.6133], ["Sr", "1a", 0.5151, 0.3961, 0.4709], ["Sr", "1a", 0.6158, 0.8836, 0.2366], ["Sr", "1a", 0.7125, 0.6611, 0.7815], ["Sr", "1a", 0.658, 0.6844, 0.9207], ["Sr", "1a", 0.7956, 0.7424, 0.6363], ["Sr", "1a", 0.927, 0.6932, 0.376], ["Sr", "1a", 1.003, 0.1423, 0.1579], ["Nb", "1a", 0.1595, 0.9606, 0.697], ["Nb", "1a", 0.3346, 0.3474, 0.8919], ["Nb", "1a", 0.363, 0.5188, 0.1893], ["Nb", "1a", 0.6316, 0.6655, 0.0793], ["Nb", "1a", 0.5966, 0.3721, 0.3118], ["Nb", "1a", 0.8448, 0.7229, 0.5046], ["O", "1a", 0.0381, 0.4478, 0.8468], ["O", "1a", 0.0302, 0.7588, 0.2022], ["O", "1a", 0.1015, 0.632, 0.9435], ["O", "1a", 0.0863, 0.4073, 0.4581], ["O", "1a", 0.1397, 0.6373, 0.5509], ["O", "1a", 0.022, 0.1691, 0.7589], ["O", "1a", 0.3903, 0.1067, 0.677], ["O", "1a", 0.2462, 0.1122, 0.9342], ["O", "1a", 0.3084, 0.6517, 0.109], ["O", "1a", 0.3311, 0.2319, 0.1774], ["O", "1a", 0.3658, 0.6709, 0.2682], ["O", "1a", 0.4194, 0.5853, 0.8442], ["O", "1a", 0.3854, 0.562, 0.3737], ["O", "1a", 0.475, 0.6887, 0.0146], ["O", "1a", 0.4886, 0.6318, 0.6965], ["O", "1a", 0.569, 0.0521, 0.8396], ["O", "1a", 0.5704, 0.7949, 0.4551], ["O", "1a", 0.5851, 1.0643, 0.3311], ["O", "1a", 0.6387, 0.2495, 0.9368], ["O", "1a", 0.6025, 1.025, 0.5502], ["O", "1a", 0.6494, 0.6025, 0.1608], ["O", "1a", 0.6724, 0.2544, 0.2334], ["O", "1a", 0.6738, 0.9506, 0.0676], ["O", "1a", 0.7461, 0.5044, 0.5517], ["O", "1a", 0.9374, 0.353, 0.0646], ["O", "1a", 0.9018, 0.3543, 0.3273], ["O", "1a", 1.008, 0.7375, 0.7187], ["O", "1a", 0.9727, 0.0716, 0.6346], ["O", "1a", 0.9404, 0.9518, 0.456]], "relaxed_in": "r²SCAN", "starting_structure": "a calculated one from the Materials Project"}, "ground_state": {"method": "r²SCAN", "program": "our DFT code", "energy_above_hull_meV_per_atom": 56, "magnetic_order": "none"}, "notes_on_the_results": {"notes": ["Charges from +2 to −2 were calculated, in a supercell of 147 atoms whose images lie 10.4 Å apart. There, at one mean-value k-point, away from Γ, VASP relaxed 13 defect structures with PBEsol, and then, with r²SCAN, the best at each charge that the defect held. A relaxation stops, often at its first step in the second functional, once it is predicted to gain under 4 meV more in the first or 8 meV in the second, and that gain is counted. One that runs out of steps may have up to 50 meV left. The size correction (after Kumagai and Oba) uses a static permittivity of 14.5 to 18.4 by axis. Of two sites it is on the one that is lowest at a charge of +2, by 0.47 eV in PBEsol. Its other charges were started only there, and on another site its levels may differ. Of the 29 sites that O has, only three were calculated.", "The band edges are HSE06's, by our DFT code, 4.8 eV apart. Aligned by the mean electrostatic potential, HSE06's valence-band top lies 0.70 eV below r²SCAN's, and its conduction-band bottom 0.32 eV above r²SCAN's, whose gap is 3.79 eV with the supercell's settings. Unless it is said below, a deep level stays put while those edges move, so its depth changes by that edge's shift.", "The defect's levels aren't settled, since the perfect crystal itself gains by the distortion that the defect sets off.", "What follows is what came out all the same, and none of it is settled. Started from the distortion around one of the defect's states, the perfect supercell falls by 0.98 eV in PBEsol, and each state's energy may hold a gain of that kind. As the Fermi level rises through the gap, the defect's charge goes from +2 to +1, then 0, then −1, then −2. (+2/+1) lies 2.60 eV above the valence-band top and 2.22 eV below the conduction-band bottom. (+1/0) lies 3.43 eV above the valence-band top and 1.38 eV below the conduction-band bottom. (0/−1) lies 3.72 eV above the valence-band top and 1.09 eV below the conduction-band bottom. (−1/−2) lies 4.36 eV above the valence-band top and 0.45 eV below the conduction-band bottom.", "At a charge of +2, one O atom nearby moves 1.9 Å, into the empty site (so that the vacancy is then on that atom's site), and then has 2 Nb at 1.90 to 2.12 Å. At a charge of +1, with one unpaired electron and 61% of the atoms' spin on one Nb, one O atom nearby moves 1.7 Å, and then has 1 Nb at 1.90 Å and 2 Sr at 2.51 to 2.54 Å, while 6 other O atoms move 0.9 to 1.7 Å. At a charge of 0, one O atom nearby moves 1.6 Å, and then has 2 Nb at 1.91 to 2.47 Å and 1 Sr at 2.55 Å, while 6 other O atoms move 0.8 to 1.5 Å. At a charge of −1, with one unpaired electron and 64% of the atoms' spin on two Nb, one O atom nearby moves 1.7 Å, and then has 2 Nb at 1.93 to 2.36 Å and 2 Sr at 2.58 to 2.62 Å, while 7 other O atoms move 0.9 to 1.6 Å. At a charge of −2, one O atom nearby moves 1.8 Å, and then has 1 Nb at 1.94 Å and 2 Sr at 2.43 to 2.61 Å, while 6 other O atoms move 0.9 to 1.6 Å.", "Formation energy, not settled: −2.21 eV with the Fermi level in mid-gap (−7.02 eV at the valence-band top and −2.53 eV at the conduction-band bottom), under the conditions of growth that favour the defect most, with a chemical potential, counted from the element at 0 K, of −4.73 eV for O, in equilibrium with elemental Nb, solid Sr₆Nb₂O₁₁ from Alexandria and solid Sr₄Nb₂O₉ from the Materials Project. Under the conditions that favour it least, it costs 3.63 eV more. Where the energy is below zero, the defect would form until it had moved the Fermi level. These energies put the crystal 56 meV per atom above its competing phases of other formulas, so it is taken as level with them, which narrows the chemical potentials' range or fixes them.", "At a charge of +1 the defect can capture a hole from the valence-band top, which frees 2.60 eV. Its luminescence isn't settled, since its levels aren't, so these numbers are only for information. The atoms then rearrange, by 31.5 amu^½ Å in mass-weighted distance, and give 0.52 eV to phonons, so the emission peaks at 2.08 eV. Of that relaxation, 0.08 eV is the correction for the cell's size, mostly for the ions' polarisation beyond it. The motion and its forces are only those within the cell. An atom moves by 1.5 Å or more, so that distance is too long if a like site lies nearer. By the forces that set off that motion, the phonons' mean energy is 95 meV, and so the Huang–Rhys factor is 5.5. That makes the band 0.52 eV wide at half its height in the cold, and 0.54 eV at 300 K. The two states' parabolas cross 2.1 eV up, which is the classical barrier to capture without light. Any error in HSE06's gap passes into these energies.", "It didn't settle on every site, so a lower one may have been missed.", "At a charge of +2 the vacancy has moved from the site that is named to a neighbouring one, which may be of another kind. Only the nearest neighbours are listed, so longer bonds may be left out.", "The remaining notes are on the crystal's structure and ground state.", "The crystal's relaxation moved far from the starting structure."]}, "run_times": {"this_property": ["Our DFT code, r²SCAN single point (49 atoms, 16 k-points): 16 s on 16 vCPUs (AMD EPYC).", "Our DFT code, HSE06 single point with band energies (49 atoms, 9 k-points, bands at 6 k-points): 7.7 min on 32 vCPUs (AMD EPYC).", "Our DFT code, r²SCAN single point with band energies (49 atoms, 30 k-points, bands at 4 k-points): 27 s on 16 vCPUs (AMD EPYC).", "Our DFT code, r²SCAN DFPT Γ-point phonons, permittivity and Born charges with their ground state (49 atoms, 16 k-points, further k-points of its own for the field's response): 10 min on 16 vCPUs (AMD EPYC).", "pydefect, finite-size charge corrections, 18 runs: 2 to 5 s each on 4 vCPUs (AMD EPYC), summing to 61 s.", "Its runs, timed or not, include those on the perfect crystal, and any on an element, but not those behind its hull of competing phases."]}}